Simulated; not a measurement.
{"formula": "Li4MnTi3S8", "space_group": "R-3m", "property": "orbital make-up of the electronic states", "method": {"name": "r²SCAN, with Löwdin's projections of the states", "program": "our DFT code", "known_error": "In our tests on 61 crystals, our DFT code and VASP agreed within 0.05 eV on a centre and 1 point on a share nine times in ten, but another choice of orbitals often changes a share by 10 to 60% of itself, and typically moves a centre by 0.1 eV, or by 0.3 for an early metal's d and 0.7 for a metal's p."}, "notes": ["Our DFT code projects the states on free atoms' orbitals, made orthogonal by Löwdin's method, and our own script averages over energy, so counts and shares are approximate.", "A shell's centre is the mean energy of the middle 80% of its filled states, over all its element's atoms, and its marks are the means around their 10% and 90% points. Its count includes its share of the bonds, so a formally empty shell has one too.", "Energies are from the Fermi level, and states are counted down to −12 eV, or −17 for Ti 3d and S 3p. A shell may have gaps between its marks, so its centre is a mean and needn't be a level. Weight in a distant band can pull a mark far out, and the centre too.", "Densities of states are of both spins, and are converged to about 5%, except beside narrow peaks and in dips. Those at the Fermi level are averaged over about 0.1 eV, so beside a steep edge they take in its tail.", "The rest of the states lies in shells that aren't named, such as most elements' outer s, or in no orbital, as between the atoms. Most metals' empty p shells aren't projected on, so their neighbours' counts and shares take in part of that weight.", "The remaining notes are on the crystal's structure and ground state.", "Without a U, r²SCAN can turn an insulating sulfide or selenide with moments into a metal, as r²SCAN did GaV₄S₈ in our tests, though most such metals had no gap in HSE06 either.", "r²SCAN can give a metal moments that are too large, or that the real one lacks, and can choose the wrong order."], "caution": "The crystal's structure or ground state is in some doubt; see the notes after the results.", "values": {"filled_shells": {"Mn 3d": {"electrons_per_atom": 5.3, "centre_eV": -3.39, "lower_mark_eV": -5.0, "upper_mark_eV": -1.3}, "Ti 3d": {"electrons_per_atom": 2.6, "centre_eV": -3.38, "lower_mark_eV": null, "upper_mark_eV": -0.3}, "S 3p": {"electrons_per_atom": 4.9, "centre_eV": -3.9, "lower_mark_eV": -5.6, "upper_mark_eV": -2.2}}, "states_at_the_fermi_level_per_eV_per_atom": 0.21, "mean_states_per_eV_per_atom_in_ranges_from_the_fermi_level": {"−1.5 to 0 eV": 0.17, "−0.3 to 0 eV": 0.18, "0 to 0.3 eV": 0.28, "0 to 1.5 eV": 0.58}, "shares_at_the_fermi_level_percent": {"Ti 3d": 78, "S 3p": 17, "Mn 3d": 1, "the rest": 4}, "states_at_the_fermi_level_per_eV_per_atom_of_its_element": {"Mn 3d": 0.021, "Ti 3d": 0.89, "S 3p": 0.074}}, "structure": {"cell": {"a": 7.09, "c": 18.134}, "sites": [["Li", "3a", 0, 0, 0], ["Li", "9e", 0.5, 0, 0], ["Mn", "3b", 0, 0, 0.5], ["Ti", "9d", 0.5, 0, 0.5], ["S", "6c", 0, 0, 0.2451], ["S", "18h", 0.1634, 0.8366, 0.0886]], "relaxed_in": "r²SCAN", "starting_structure": "a calculated one from the Alexandria database"}, "ground_state": {"method": "r²SCAN", "program": "our DFT code", "energy_above_hull_meV_per_atom": 9, "magnetic_order": "antiferromagnetic", "kind_of_order_is_decided_in_this_method": false}, "notes_on_the_results": {"notes": ["Part of Ti 3d lies far down, among the s bands, which pull its lower mark down to −8.0 eV, so that isn't given as a value.", "Within 1.5 eV of the Fermi level the density of states, per eV and atom and averaged over about 0.1 eV, is highest (1.02) at +0.75 eV. It stays above half of that from +0.28 to +0.93 eV. Within 1.5 eV of the Fermi level it is lowest (0.038) at −1.35 eV.", "The remaining notes are on the crystal's structure and ground state.", "The magnetic order is undecided, since the lowest states are too close to rank with confidence."]}, "run_times": {"this_property": ["Our DFT code, r²SCAN single point with density of states (32 atoms, 6×6×6 k-mesh, 11×11×11 k-mesh for the density of states, spin-polarised): 2.7 min on 16 vCPUs (Intel Xeon)."]}}